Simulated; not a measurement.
{"what": "The passage of one Li atom through monolayer 1H-MoS₂ with two neighbouring empty S columns.", "series": ["Metals through monolayer 1H-MoS₂ with two neighbouring empty S columns (the metal changes)", "Li through openings in monolayer 1H-MoS₂ (the opening changes)"], "method": "Plane-wave PAW DFT in our DFT code, with a smooth cutoff about 450 eV, Gaussian smearing of 0.01 eV, a dipole correction and a search for lower electronic states at each minimum and top. Structures, and every value that names no other method, are from r²SCAN+rVV10 on Γ alone, at its own lattice constant. The values of HSE06+rVV10, rev-vdW-DF2, RPBE are single points at those structures, and not their own minima or saddles. HSE06's rVV10 has our DFT code's own fitted damping. RPBE has no dispersion. Each value under energies includes the change that r²SCAN+rVV10 gave on a Γ-centred 3×3 k-mesh. The periodic cell is neutral, with one guest, and the sheet free-standing, with no substrate, metal film or field. Energies are static, with no zero-point or thermal terms, and with collinear spin and no spin–orbit coupling.", "search": "The learned potential PET-MAD-S 1.6 proposed the structures: it dropped the atom on up to ten spots of each face (or of one, where they're alike) and put it at 16 random places in the sheet, all within 3.0 Å of the defect's middle, and relaxed 14 ways through, of which 3 had their minima relaxed in DFT. The minima and tops given here were then relaxed in r²SCAN+rVV10, with every atom free and the cell fixed, the tops by a climbing elastic band. The atom was also dropped into the widest channel in r²SCAN+rVV10 itself. The path is the lowest over all those hops, which may be joined through copies by symmetry. Hops that looked far lower than the highest weren't climbed. No path was tried on which the atom stays behind in place of one of the sheet's, so a lower route may exist. The landings and the path were chosen on the coarser k-mesh. In choosing the deepest minimum, two more within 0.15 eV of the lowest were also compared on the finer one.", "lab_check": "The barriers are unchecked, as we found no measured one for a metal's passage through a known opening. Against related measurements, mostly on supported sheets or bulk crystals, r²SCAN+rVV10 missed two of our marks. Taking a top under the free atom's energy plus 0.3 eV as passable, it gave 4 of 5 reported outcomes (3 of them inferred with DFT's help), but not the only one that was blocked, Au at bilayer silica. For K on graphene it gave a binding 46% (0.46 eV) stronger, and a height just over 7% lower, than those on graphite, against marks of 25% and 7%. It met our marks on 6 bond lengths in graphene's holes (1.2% off on average; 4 are EXAFS fits of N-doped carbon powders) and on adatoms' sites and magnetism (5 of 6 right, but not Co's site).", "known_errors": "The search can miss a lower path or minimum. A second one, with other random starts and twice the effort, moved 5 of 58 random cases' barriers by over 0.1 eV: one down by 0.4 eV (53%), and four up by 8 to 14%. Another learned potential led DFT to a barrier over 0.1 eV lower in 2 of 27 (by 4 to 5%), and to such a deeper minimum in 1 of 28 (by 7% of its binding). Cells about twice as large moved 10 barriers by 0.05 eV on average (1.5% of their mean, but 45% of the smallest), and their binding energies by up to 7%, though the cases that depend most on the k-mesh weren't among them. In 4 cases VASP, on the same structures, differed by up to 0.02 eV in the barrier (at most 8%) and up to 0.13 eV in the binding energy (29% of that one).", "definitions": "A minimum counts if the guest has pulled none of the sheet's atoms from its place and lies within 3.8 Å of the defect's axis, or else only where no other was found. A landing is the lowest such one that an atom dropped from that side relaxed into, which can lie within the sheet, or at which the proposed paths stopped at over 2.1 Å from the middle on that side, if the way from there has the same top. A barrier is the path's top over that landing, so it leaves out the energy to get away again afterwards. The binding energy is the free atom's and the empty sheet's, less that of the deepest minimum that counts, which needn't lie on the path. A height is over the sheet's middle plane, as that lies about the atom. The solid metal is bcc Li.", "empty_sheet": {"cell": "Mo27S50", "unstrained_lattice_constant_A": 3.172, "faces_are_alike": true, "widest_straight_channel_radius_to_the_nuclei_A": 1.66, "cell_moment_muB": {"r²SCAN+rVV10": 0.0, "HSE06+rVV10": 0.0, "rev-vdW-DF2": 0.0, "RPBE": 0.0}, "highest_filled_and_lowest_empty_level_from_the_upper_vacuum_eV": {"r²SCAN+rVV10": [-6.01, -5.29], "HSE06+rVV10": [-6.29, -5.13]}, "about": "This is the lowest form that was found from starts near the plain cut. One whose atoms have hopped to other sites could be lower.", "largest_move_as_the_opening_relaxed_A": 0.32}, "free_atom_moment_muB": {"r²SCAN+rVV10": 1.0, "HSE06+rVV10": 1.0, "rev-vdW-DF2": 1.0, "RPBE": 1.0}, "energies": {"barrier_from_above_eV": {"r²SCAN+rVV10": 2.47, "HSE06+rVV10": 2.19, "rev-vdW-DF2": 2.52, "RPBE": 2.48}, "binding_energy_eV": {"r²SCAN+rVV10": 3.01, "HSE06+rVV10": 3.19, "rev-vdW-DF2": 2.79, "RPBE": 2.54}, "top_over_the_free_atom_eV": {"r²SCAN+rVV10": -0.55, "HSE06+rVV10": -1.0, "rev-vdW-DF2": -0.26, "RPBE": -0.06}, "deepest_minimum_over_the_solid_metal_eV": {"r²SCAN+rVV10": -1.39}, "top_over_the_solid_metal_eV": {"r²SCAN+rVV10": 1.07}, "deepest_minimum_over_an_adatom_on_the_perfect_sheet_eV": {"r²SCAN+rVV10": -1.11, "HSE06+rVV10": -1.26, "rev-vdW-DF2": -1.06, "RPBE": -1.13}, "top_over_an_adatom_on_the_perfect_sheet_eV": {"r²SCAN+rVV10": 1.36, "HSE06+rVV10": 0.93, "rev-vdW-DF2": 1.46, "RPBE": 1.35}}, "agreement": {"barrier_from_above": "The 4 functionals span 0.33 eV (13% of r²SCAN+rVV10's value), and agree on the sign.", "binding_energy": "The 4 functionals span 0.65 eV (22% of r²SCAN+rVV10's value), and agree on the sign.", "top_over_the_free_atom": "The 4 functionals span 0.94 eV (171% of r²SCAN+rVV10's value), and agree on the sign."}, "rates": {"about": "log₁₀ of the passages a second of an atom at the upper landing, by Arrhenius's law with an assumed, and not calculated, attempt frequency of 10¹³ per second. It leaves out getting away on the far side, and the atom's leaving by easier ways.", "at_100_C": {"r²SCAN+rVV10": -20.4, "HSE06+rVV10": -16.6, "rev-vdW-DF2": -21.0, "RPBE": -20.5, "spread_in_decades": 4.5}, "at_400_C": {"r²SCAN+rVV10": -5.5, "HSE06+rVV10": -3.4, "rev-vdW-DF2": -5.9, "RPBE": -5.6, "spread_in_decades": 2.5}}, "landing_from_above": {"height_A": 2.6, "nearest_neighbours_A": {"S": [2.5, 2.54], "Mo": [2.95, 2.98]}, "guest_hirshfeld_moment_muB": 0.0, "guest_bader_charge_e": 0.92, "largest_move_of_a_sheet_atom_A": 0.11, "cell_moment_muB": {"r²SCAN+rVV10": 1.0, "HSE06+rVV10": 1.0, "rev-vdW-DF2": 1.0, "RPBE": 1.0}, "highest_filled_and_lowest_empty_level_from_the_upper_vacuum_eV": {"r²SCAN+rVV10": [-5.27, -4.67], "HSE06+rVV10": [-5.66, -4.48]}}, "top_of_the_path": {"height_A": 0.0, "nearest_neighbours_A": {"Mo": [2.26, 2.32, 2.77, 2.94]}, "guest_hirshfeld_moment_muB": 0.04, "guest_bader_charge_e": 0.84, "sheet_bonds_opened": ["Mo–S from 2.53 to 4.46 Å", "Mo–S from 2.53 to 4.46 Å"], "sheet_bonds_made": ["Mo–S from 3.59 to 2.40 Å", "Mo–S from 3.59 to 2.40 Å"], "largest_move_of_a_sheet_atom_A": 1.57, "cell_moment_muB": {"r²SCAN+rVV10": 1.0, "HSE06+rVV10": 1.0, "rev-vdW-DF2": 1.0, "RPBE": 1.0}, "highest_filled_and_lowest_empty_level_from_the_upper_vacuum_eV": {"r²SCAN+rVV10": [-5.88, -5.48], "HSE06+rVV10": [-6.16, -5.35]}, "energy_of_bending_the_sheet_alone_eV": 1.33}, "path": {"about": "From above to below, in r²SCAN+rVV10, without the finer mesh. Energies count from the landing from above, and the images' include the smearing's entropy.", "steps": [{"minimum_eV": 0.0, "height_A": 2.6, "nearest_neighbours_A": {"S": [2.5, 2.54], "Mo": [2.95, 2.98]}}, {"hop": "climbed", "top_eV": "at one of its ends", "images_height_A": [2.6, 2.58, 2.55, 2.51, 2.49], "images_eV": [0.0, 0.02, 0.04, 0.06, 0.06], "images_cell_moment_muB": [1.0, 1.0, 1.0, 1.0, 1.0]}, {"minimum_eV": 0.06, "height_A": 2.49, "nearest_neighbours_A": {"S": [2.52], "Mo": [2.85, 3.02]}}, {"hop": "not climbed, as it looked far lower than the highest"}, {"minimum_eV": 0.4, "height_A": 2.62, "nearest_neighbours_A": {"S": [2.55, 2.61], "Mo": [2.87, 2.97]}}, {"hop": "not climbed, as it looked far lower than the highest"}, {"minimum_eV": 0.38, "height_A": 2.35, "nearest_neighbours_A": {"S": [2.45, 2.46, 2.55], "Mo": [2.98, 3.18]}}, {"hop": "climbed", "top_eV": 2.45, "images_height_A": [2.35, 1.87, 1.3, 0.57, 0.0, -0.58, -1.3, -1.87, -2.35], "images_eV": [0.38, 0.55, 1.09, 2.04, 2.45, 2.02, 1.09, 0.55, 0.38], "images_cell_moment_muB": [1.0, 1.0, 1.0, 1.0, 1.0, 1.0, 1.0, 1.0, 1.0]}, {"minimum_eV": 0.38, "height_A": -2.35, "nearest_neighbours_A": {"S": [2.45, 2.46, 2.55], "Mo": [2.98, 3.18]}}, {"hop": "not climbed, as it looked far lower than the highest"}, {"minimum_eV": 0.45, "height_A": -2.52, "nearest_neighbours_A": {"S": [2.48, 2.57], "Mo": [2.89, 3.03]}}, {"hop": "not climbed, as it looked far lower than the highest"}, {"minimum_eV": 0.06, "height_A": -2.49, "nearest_neighbours_A": {"S": [2.52], "Mo": [2.85, 3.02]}}, {"hop": "a copy of another by symmetry", "top_eV": "at one of its ends", "images_height_A": [-2.49, -2.51, -2.55, -2.58, -2.6], "images_eV": [0.06, 0.06, 0.04, 0.02, 0.0], "images_cell_moment_muB": [1.0, 1.0, 1.0, 1.0, 1.0]}, {"minimum_eV": 0.0, "height_A": -2.6, "nearest_neighbours_A": {"S": [2.5, 2.54], "Mo": [2.95, 2.98]}}], "crosses_this_far_from_the_axis_A": 2.9, "higher_paths_tops_eV": [3.11, 3.26]}, "structures": {"about": "Cartesian positions in Å, from r²SCAN+rVV10, of the guest and of 24 of the sheet's atoms about its way.", "cell": [[14.276, 8.242, 0.0], [-14.276, 8.242, 0.0], [0.0, 0.0, 17.0]], "empty": ["Mo 2.15 -0.56 0.00", "S 3.81 -1.35 1.55", "S 3.81 -1.35 -1.55", "S -3.83 1.38 -1.55", "Mo 5.48 -0.45 0.00", "Mo -0.66 -0.38 0.00", "Mo -2.22 2.19 0.00", "S -2.34 4.01 1.55", "S -2.34 4.01 -1.55", "Mo 0.59 2.14 0.00", "S 2.14 1.23 1.56", "S 2.14 1.23 -1.56", "Mo -0.80 4.97 0.00", "S 0.73 3.98 1.55", "S 0.73 3.98 -1.55", "Mo 3.86 2.23 0.00", "S 5.49 1.37 1.55", "S 5.49 1.37 -1.55", "Mo 2.35 4.97 0.00", "S 3.93 4.07 1.54", "S 3.93 4.07 -1.55", "Mo 0.79 -3.02 0.00", "S -2.11 -1.22 1.58", "S -2.11 -1.22 -1.58"], "landing_from_above": ["Li -0.75 2.30 2.60", "Mo 2.16 -0.52 0.00", "S 3.81 -1.34 1.54", "S 3.82 -1.34 -1.54", "S -3.82 1.36 -1.56", "Mo 5.48 -0.45 0.00", "Mo -0.69 -0.49 0.00", "Mo -2.18 2.18 -0.02", "S -2.32 4.01 1.54", "S -2.33 4.02 -1.55", "Mo 0.61 2.18 -0.02", "S 2.14 1.26 1.56", "S 2.17 1.25 -1.57", "Mo -0.78 5.00 -0.01", "S 0.75 4.01 1.55", "S 0.76 4.01 -1.55", "Mo 3.87 2.24 0.00", "S 5.49 1.37 1.55", "S 5.49 1.37 -1.54", "Mo 2.36 4.99 0.00", "S 3.94 4.08 1.55", "S 3.94 4.08 -1.54", "Mo 0.76 -3.00 -0.01", "S -2.16 -1.27 1.58", "S -2.16 -1.27 -1.59"], "top_of_the_path": ["Li 2.14 1.98 0.00", "Mo 2.08 -0.79 0.00", "S 3.79 -1.27 1.57", "S 3.79 -1.27 -1.57", "S -3.85 1.43 -1.57", "Mo 5.48 -0.36 0.00", "Mo -0.46 -0.80 0.00", "Mo -2.37 2.50 0.00", "S -2.38 4.22 1.61", "S -2.38 4.22 -1.61", "Mo -0.11 2.20 0.00", "S 0.73 0.54 1.60", "S 0.73 0.54 -1.60", "Mo -0.79 5.05 0.00", "S 0.73 3.89 1.52", "S 0.73 3.89 -1.52", "Mo 4.42 2.46 0.00", "S 5.70 1.38 1.64", "S 5.70 1.38 -1.64", "Mo 2.45 4.91 0.00", "S 4.06 4.19 1.60", "S 4.06 4.19 -1.60", "Mo 0.85 -3.18 0.00", "S -2.18 -1.32 1.57", "S -2.18 -1.32 -1.57"]}, "run_times": ["relaxation with r²SCAN+rVV10 in our DFT code (3 atoms): 6 s on 8 vCPUs (AMD EPYC).", "starting structures, relaxed by the learned potential PET-MAD-S 1.6 (77 atoms): 58 s on 4 vCPUs (AMD EPYC).", "r²SCAN+rVV10 relaxations in our DFT code, with searches for lower electronic states, 31 runs (77 to 78 atoms): 103 to 491 s each on 16 vCPUs (AMD EPYC).", "a search for resting places and paths, by the learned potential PET-MAD-S 1.6 (78 atoms): 2,183 s on 8 vCPUs (AMD EPYC).", "r²SCAN+rVV10 climbing elastic band in our DFT code, with a search for lower electronic states at its top, 4 runs (78 atoms): 455 to 1,783 s each on 16 vCPUs (AMD EPYC).", "single points in our DFT code, with searches for lower electronic states, by r²SCAN+rVV10, rev-vdW-DF2, RPBE, 6 runs (1 to 78 atoms): 48 to 737 s each on 16 vCPUs (AMD EPYC, AMD EPYC 9755, Intel Xeon 6975P-C).", "HSE06+rVV10 single point in our DFT code, started from r²SCAN+rVV10's, with searches for lower electronic states, 4 runs (1 to 78 atoms): 12 to 68 s each on one H200.", "single points in our DFT code, with searches for lower electronic states, by r²SCAN+rVV10 (77 atoms): 310 s on 16 vCPUs (AMD EPYC).", "r²SCAN+rVV10 relaxation of the solid metal in our DFT code (1 atoms): 15 s on 8 vCPUs (AMD EPYC)."]}